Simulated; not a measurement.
{"formula": "CaMgSiO4", "space_group": "Pnma", "property": "the elastic constants, and the bulk, shear and Young's moduli", "method": {"name": "small strains, starting from the crystal as relaxed in PBEsol", "program": "our DFT code", "run_in": "PBEsol", "as_run": ["Our DFT code strained the relaxed crystal, in PBEsol."], "in_general": "The cell is strained slightly along each independent direction, its atoms are relaxed, and the elastic constants are read from the stresses, in the ground state's own method and magnetic order. The moduli are Hill's means for a dense polycrystal at 0 K. They say how a perfect crystal gives at first, and nothing of when it yields or breaks. Our DFT code, VASP or ABINIT gives the forces and stresses, and our own scripts fit the constants to them. Outside our DFT code they also relax the atoms, and they correct VASP's stress for its cutoff."}, "notes": ["Our DFT code strained the relaxed crystal, in PBEsol."], "structure": {"cell": {"a": 11.074, "b": 6.353, "c": 4.82}, "sites": [["Ca", "4c", 0.2237, 0.25, 0.48], ["Mg", "4a", 0, 0, 0], ["Si", "4c", 0.4189, 0.25, 0.9126], ["O", "4c", 0.0523, 0.25, 0.7465], ["O", "4c", 0.4223, 0.25, 0.2501], ["O", "8d", 0.1479, 0.5436, 0.2729]], "relaxed_in": "PBEsol", "starting_structure": "a measured one from the Crystallography Open Database"}, "values": {"bulk_modulus_in_GPa": 107, "shear_modulus_in_GPa": 56, "Young's_modulus_in_GPa": 143}, "notes_on_the_results": {"notes": ["Elastic constants in GPa (atoms relaxed under strains of about 1%, x along a and y in the plane of a and b): C₁₁ = 150, C₁₂ = 76.7, C₁₃ = 60.5, C₂₂ = 181, C₂₃ = 72.0, C₃₃ = 222, C₄₄ = 60.7, C₅₅ = 60.3, C₆₆ = 49.2.", "A polycrystal, by Hill's mean: bulk modulus 107 GPa, shear modulus 56.1 GPa, Young's modulus 143 GPa, Poisson's ratio 0.28."]}, "run_times": {"this_calculation": ["Our DFT code, PBEsol relaxation in a fixed cell for the elastic constants, 7 runs (28 atoms, 60 k-points): from 8 s (2 steps) to 23 s (5 steps) on 16 vCPUs (AMD EPYC), summing to 91 s."]}}